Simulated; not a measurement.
{"formula": "KCeHg2Br8", "space_group": "P-1", "property": "magnetic ordering temperature, exchange couplings and magnons", "method": {"name": "r²SCAN+rVV10 fit to collinear orders' energies, with a classical Monte Carlo", "program": "The DFT code and UppASD 6.0.2", "known_error": "Our tests had too few crystals with such spins to give its error."}, "notes": ["These values belong to the calculated collinear order, which may well not be the real one, and another order would have others.", "The couplings are from the energies of collinear orders, with the relaxed crystal held. 14 runs were made, in cells of up to 24 atoms. The k-meshes have 24 to 30 points.", "The remaining notes are on the crystal's structure and ground state.", "r²SCAN leaves the 4f electron of trivalent Ce at the Fermi level, which can make an insulator a metal. A partly filled 4f shell has several states in r²SCAN, and a calculation can end in one that is up to 0.1 eV per atom above the lowest.", "Beside the open 4f shell of trivalent Ce, Eu or Yb, the gap in r²SCAN+rVV10 usually opens at the 4f levels, and was 4 to 8 times too narrow in our tests on five oxides.", "r²SCAN+rVV10 can choose the wrong magnetic order, or give one to a crystal that really has none."], "caution": "Some of these results are doubtful; see the notes after them.", "structure": {"cell": {"a": 6.783, "b": 7.067, "c": 9.705, "alpha": 112.09, "beta": 91.5, "gamma": 104.48}, "sites": [["K", "1a", 0, 0, 0], ["Ce", "1b", 0, 0, 0.5], ["Hg", "2i", 0.4768, 0.2332, 0.8003], ["Br", "2i", 0.0888, 0.7267, 0.2092], ["Br", "2i", 0.1506, 0.7989, 0.6722], ["Br", "2i", 0.4228, 0.2774, 0.5538], ["Br", "2i", 0.4787, 0.2741, 0.0688]], "relaxed_in": "r²SCAN+rVV10", "starting_structure": "a calculated one from the Alexandria database"}, "values": {"curie_temperature_K": null}, "ground_state": {"method": "r²SCAN+rVV10", "program": "dft", "energy_above_hull_meV_per_atom": 77, "magnetic_order": "ferromagnetic", "kind_of_order_is_decided_in_this_method": false}, "notes_on_the_results": {"notes": ["The fit is too poor for any of the figures below to be given as a value. Such a misfit comes from couplings of more than two spins, from orbitals that are filled differently in different orders, or from longer couplings than could be fitted.", "They are fitted to E = −Σ J e·e over pairs of unit vectors, so a positive J favours parallel spins. There are 4 couplings, out to 9.6 Å, which take in those of longer bonds. Of the couplings, 1 is too small to tell from none, and taken as none. The fit misses the energies by 0.00 meV per spin, where those energies span 0.02 meV per spin. The spins are Ce 1.0 μB, by the orders' net moments. Spin–orbit coupling is left out, and the functional describes the f moments of Ce badly, so what follows may be far from the truth.", "No coupling reaches 0.01 meV, so its spins are as good as free, and there are no values.", "The remaining notes are on the crystal's structure and ground state.", "The crystal's relaxation moved far from the starting structure.", "The magnetic order is undecided, since the lowest states are too close to rank with confidence."]}, "run_times": {"this_property": ["r²SCAN+rVV10 single point, 14 runs (24 atoms, spin-polarised): from 22 s (24 k-points) to 64 s (30 k-points) on 16 vCPUs, summing to 9.6 min."]}}